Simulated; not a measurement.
{"formula": "MgVO3", "space_group": "Pnma", "property": "band gap and magnetic moments under pressure", "method": {"name": "r²SCAN+U (U = 1 eV on V), from cells of slightly less and more volume with the shape and atoms relaxed, at 0 K", "program": "dft", "known_error": "In our tests of r²SCAN on nine mostly stiff crystals without moments, the gap's dE/d ln V was on average 1.0 eV from the measured one and its dE/dP 7 meV per GPa, though a soft crystal's error per GPa can be many times that, and those tests say nothing of a magnet's slopes."}, "notes": ["The remaining notes are on the crystal's structure and ground state.", "r²SCAN+U can choose the wrong magnetic order, or give one to a crystal that really has none.", "A U can give moments to a compound with one d electron that really has none, as it does the metal SrVO₃, and VO₂, whose ions really pair."], "caution": "Some of these results are doubtful; see the notes after them.", "values": {"gap_slope_with_pressure_meV_per_GPa": -7.9, "gap_slope_with_log_volume_eV": 1.54, "least_direct_gap_slope_with_log_volume_eV": null, "log_moment_slope_with_log_volume": 0.53, "hydrostatic_bulk_modulus_GPa": 195}, "structure": {"cell": {"a": 5.155, "b": 7.388, "c": 5.002}, "sites": [["Mg", "4c", 0.0567, 0.25, 0.4918], ["V", "4a", 0, 0, 0], ["O", "4c", 0.4417, 0.25, 0.6224], ["O", "8d", 0.1979, 0.5642, 0.6754]], "relaxed_in": "r²SCAN+U (U = 1 eV on V)", "starting_structure": "a calculated one from the Alexandria database"}, "ground_state": {"method": "r²SCAN+U", "program": "dft", "energy_above_hull_meV_per_atom": 79, "band_gap_eV": 0.54, "magnetic_order": "antiferromagnetic"}, "notes_on_the_results": {"notes": ["With 2% less and more volume (steps of 0.02 in ln V), and the shape and atoms relaxed, in the same magnetic order, the pressure changes by +4.07 and −3.73 GPa, which is a bulk modulus of 195 GPa. Each 1% of volume changes a by 0.19%, b by 0.39% and c by 0.41%.", "The r²SCAN+U gap changes by −29 meV when squeezed and by +33 meV when stretched, so dE/d ln V is 1.54 eV and dE/dP is −7.9 meV per GPa.", "The least direct gap changes by +11 meV when squeezed and by +3 meV when stretched. Those make no single slope. The squeezed side alone gives a dE/d ln V of −0.57 eV and the stretched side 0.13, and neither counts as a result.", "The integral of the spin density's size, which is 0.23 μB per atom, changes by −1.02% when squeezed and by +1.10% when stretched, so d ln m/d ln V is 0.53.", "The remaining notes are on the crystal's structure and ground state.", "The crystal lies 79 meV per atom above another structure of this formula, one from the Materials Project in space group Cmcm."]}, "run_times": {"this_property": ["r²SCAN+U relaxation in a fixed cell, 6 runs (20 atoms, 192 k-points, spin-polarised): from 27 s (1 step) to 71 s (5 steps) on 16 vCPUs, summing to 4.3 min.", "r²SCAN+U single point with band energies, 3 runs (20 atoms, 192 k-points, bands at 55 k-points, spin-polarised): 20 to 22 s each on 16 vCPUs (AMD EPYC), summing to 62 s.", "Together these used 86 vCPU-minutes."]}}